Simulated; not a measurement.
{"formula": "AgNiBr6", "space_group": "P-1", "property": "relaxed structure and formation energy", "method": {"name": "r²SCAN+U+rVV10 (U = 2.4 eV on Ni)", "program": "dft", "known_error": "On oxides and halides with a U in our tests, it missed measured formation enthalpies by 0.03 eV per atom and volumes by 2% on average. Its competing phases and elements may have used any of our builds. Put on one zero, their energies agreed within 0.13 meV per atom in nine of ten, but about one magnetic run in fifty ended in another state."}, "notes": ["DFT took every step of the relaxation. No distortion of lower symmetry was looked for, except any that an order of spins or orbitals brings, so the crystal may be unstable against one.", "The hull is built from a list of measured and predicted phases of these elements, in the same method. Most of those were relaxed by a learned potential and then loosely by DFT, which in a few left the potential's cell as it was.", "The energies of the metals with a U, and of O₂, F₂ and Cl₂, each have a shift that is fitted to measured formation enthalpies.", "A label such as Br1 counts that element's sites, in the structure's order.", "The formation energy is relative to fcc Ag, Ni's fitted energy and solid Br₂.", "Our list of phases has no other structure of this formula, so none was compared.", "r²SCAN+U+rVV10 can choose the wrong magnetic order, or give one to a crystal that really has none."], "caution": "Some of these results are doubtful; see the notes after them.", "structure": {"cell": {"a": 6.065, "b": 7.931, "c": 6.415, "alpha": 104.56, "beta": 109.86, "gamma": 117.95}, "sites": [["Ag", "1a", 0, 0, 0], ["Ni", "1g", 0, 0.5, 0.5], ["Br", "2i", 0.1223, 0.6538, 0.2195], ["Br", "2i", 0.1479, 0.8807, 0.6848], ["Br", "2i", 0.5184, 0.6277, 0.7842]], "relaxed_in": "r²SCAN+U+rVV10 (U = 2.4 eV on Ni)", "before_relaxation": {"source": "a calculated one from the Open Quantum Materials Database", "space_group": "P-1", "cell": {"a": 6.492, "b": 6.511, "c": 6.856, "alpha": 91.15, "beta": 117.08, "gamma": 119.74}, "sites": [["Ag", "1a", 0, 0, 0], ["Ni", "1g", 0, 0.5, 0.5], ["Br", "2i", 0.1575, 0.7219, 0.266], ["Br", "2i", 0.168, 0.8949, 0.7371], ["Br", "2i", 0.4553, 0.5676, 0.7357]]}}, "values": {"formation_energy_eV_per_atom": -0.221, "energy_above_hull_meV_per_atom": 145, "band_gap_eV": 0.0, "states_at_fermi_level_per_eV_per_atom": 0.17, "unenhanced_sommerfeld_coefficient_mJ_per_K2_per_mol_of_atoms": 0.4, "density_g_per_cm3": 4.81, "volume_Å3_per_atom": 27.86, "magnetic_order": "antiferromagnetic", "kind_of_order_is_decided_in_this_method": true, "net_moment_μB_per_formula_unit": 0.0, "dimensions_of_bonding": 3, "is_polar": false, "nearest_neighbours_Å": {"Ni–Br": 2.5, "Ag–Br": 2.51, "Br–Br": 2.53}, "neighbours": {"Ag": "4 Br (2 at 2.51 and 2 at 2.62 Å) [AgBr₄ square, angles 86 to 94°]", "Ni": "6 Br (2 at 2.50 and 4 at 2.54 Å) [NiBr₆ octahedron, angles 73 to 107°]", "Br1": "2 Br at 2.53 and 2.98 Å and 1 Ni at 2.54 Å", "Br2": "1 Ni at 2.50 Å, 1 Ag at 2.62 Å (Ni–Br–Ag 120°) and 1 Br at 2.98 Å", "Br3": "1 Ag at 2.51 Å and 1 Ni at 2.54 Å (Ag–Br–Ni 129°)"}, "lowest_mixture_of_other_formulas": [{"formula": "NiBr2", "space_group": "R-3m", "share_of_atoms": 0.375, "formation_energy_eV_per_atom": -0.666, "structure_is_from": "the Materials Project"}, {"formula": "Br2", "share_of_atoms": 0.333}, {"formula": "Ag3Br4", "space_group": "C2/m", "share_of_atoms": 0.292, "formation_energy_eV_per_atom": -0.397, "structure_is_by_analogy": true}], "energy_above_that_mixture_meV_per_atom": 145}, "notes_on_the_results": {"notes": ["The states at the Fermi level are averaged over about 0.1 eV. Its bands overlap so little that this average may be what gives it most of them, so they and the Sommerfeld coefficient are only rough.", "The crystal's relaxation moved far from the starting structure.", "Through its 4 Br, Ag shares corners with 4 Ni. Through its 6 Br, Ni shares corners with 4 Ag.", "Occupations of the d shells' natural orbitals, out of 1 for each spin, with U = 2.4 eV on Ni: Ni, majority 1.00 × 3, 0.99 × 2 and minority 1.00, 0.99 × 2, 0.24, 0.20.", "The electrons with a U may settle in several states, and this is the lowest that a search found in this cell.", "It has no gap, as the valence and conduction bands overlap, by at least 0.04 eV.", "The crystal comes out as a metal with its U, which suits insulators: a U favours moments, and an order of charges or orbitals that would open a gap can be missed."]}, "run_times": {"relaxation_and_ground_state": ["The learned potential PET-OMat, first guess at the structure, which DFT may not use (8 atoms): 11 s on 4 vCPUs (AMD EPYC).", "r²SCAN+U+rVV10 single point, 5 runs (8 atoms): from 17 s (5×5×5 k-mesh, light settings) to 30 s (48 k-points, spin-polarised) on 4 vCPUs (Intel Xeon), summing to 2.1 min.", "r²SCAN+U+rVV10 single point, 55 runs: from 6 s (16 atoms, 18 k-points, spin-polarised, light settings) to 2.9 min (32 atoms, 128 k-points, spin-polarised) on 16 vCPUs, summing to 19 min.", "r²SCAN+U+rVV10 search for the lowest filling of the orbitals, 4 runs (spin-polarised, light settings): from 29 s (8 atoms, 12 k-points) to 55 s (16 atoms, 8 k-points) on 4 vCPUs (Intel Xeon), summing to 2.9 min.", "r²SCAN+U+rVV10 relaxation, 12 runs: from 18 s (8 atoms, 80 k-points, spin-polarised, 5 steps) to 4.7 min (32 atoms, 48 k-points, spin-polarised, 19 steps) on 16 vCPUs, summing to 16 min.", "r²SCAN+U+rVV10 single point (32 atoms, 36 k-points, spin-polarised, light settings): 7.8 min on 16 vCPUs (Intel Xeon).", "r²SCAN+U+rVV10 single point with band energies, 3 runs (16 atoms, 256 k-points, spin-polarised): from 69 s (bands at 112 k-points) to 1.8 min (bands at 60 k-points) on 16 vCPUs (Intel Xeon), summing to 4.5 min.", "Together these used 13 vCPU-hours."]}}